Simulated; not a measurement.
{"material": "amorphous Sb₁₇Te₅₁Se₃₂", "family": "selector and phase-change alloys", "design": {"base": "Te", "second": "Sb", "second_percent": 17, "third": "Se", "third_percent": 32, "fourth": null, "fourth_percent": 0}, "nominal_atomic_percent": {"Sb": 17.0, "Se": 32.0, "Te": 51.0}, "method": "One cell of this glass, which learned potentials quenched from the melt and DFT then relaxed. One cell's values scatter about the glass's. The melts were cooled under a load, which was chosen to bring six trial glasses near their measured densities. So fast a quench leaves more disorder than a real glass has, and the composition may really crystallise or unmix. VASP then calculated the cells in r²SCAN+rVV10 at one k-point, without spin. A learned potential proposes how the ions follow a strain or a field, and directions in which it slides are pinned. That can leave one cell's modulus a fifth too high. The moduli are Voigt's averages, an upper bound. Neighbours are counted within 0.4 Å of the sum of their covalent radii but not across four-membered rings, and their means are over the atoms. The mean bond length averages each kind of bond's median. The formation energy is from the elements' crystals and molecules, with no correction. The electrons' responses are plain r²SCAN's. The spectrum is of independent electrons on a finer mesh, with the empty bands raised by HSE06's shift. Tauc's line is fitted where α is 100,000 to 400,000 per cm. The index is at 1550 nm, from that spectrum alone. The index leaves out the defects' absorption, below the Tauc gap or under 0.25 eV in r²SCAN. A nearly gapless cell's index can be a fifth from the others'.", "check_against_measurements": {"summary": "Against measurements on chalcogenide films and glasses, this method's mean error, and its root-mean-square error in a change, were: density 3% low and 4% (32 cases, and 1 with no value); Young's modulus 14% low and 20% (32 cases); index 7% high and 11% (18 cases); dielectric constant κ 4% high and 24% (8 cases, and 2 with no value); Tauc gap 22% low and 29% (27 cases). Over amorphous materials of all sorts, they were 1% high and 2% for 50 bond lengths, and 1% high and 13% for 53 coordination numbers. Between like materials the Tauc gap did no better than predicting no change. There were too few cases to judge dielectric constant κ. No formation energy or thermal conductivity was compared.", "properties": {"density": {"bar": "met", "least_change_taken_as_resolved": "10%"}, "Young's modulus": {"bar": "missed, with an error in a change of 20%, against a bar of 13% and 44% for predicting no change", "least_change_taken_as_resolved": "22%"}, "refractive index": {"bar": "missed, with an error in a change of 11%, against a bar of 3.5% and 22% for predicting no change", "least_change_taken_as_resolved": "13%"}, "mean bond length": {"bar": "missed, with an error in a change of 2.7% among films, against a bar of 2% and 22% for predicting no change", "least_change_taken_as_resolved": "4%"}, "mean coordination number": {"bar": "missed, with an error in a change of 13% (15% among films), against a bar of 10% and 69% for predicting no change", "least_change_taken_as_resolved": "17%"}}, "failed": {"Tauc gap, between like materials": "an error in a change of 29%, against a bar of 9% and 24% for predicting no change"}}, "atoms_in_the_cell": {"Sb": 18, "Se": 33, "Te": 53}, "density_g_per_cm3": 5.414, "youngs_modulus_gpa": 17.719, "mean_coordination": 2.5, "mean_bond_length_angstrom": 2.761, "formation_energy_ev_per_atom": 0.009, "bulk_modulus_gpa": 15.574, "shear_modulus_gpa": 6.761, "failures": [], "structure_from_the_learned_potential": {"cubic_cell_side_angstrom": 15.052, "positions_angstrom": {"Sb": [[5.106, 1.195, 10.518], [1.024, 0.169, 3.914], [2.789, 13.044, 1.316], [5.742, 10.588, 1.355], [10.559, 3.599, 2.243], [2.884, 10.909, 4.519], [10.495, 9.915, 0.479], [13.112, 12.583, 14.219], [9.575, 6.204, 14.632], [8.186, 1.655, 8.171], [9.534, 11.857, 12.329], [2.741, 8.839, 7.831], [8.546, 2.356, 13.872], [6.465, 8.814, 4.65], [1.946, 5.162, 9.643], [13.25, 6.585, 2.008], [2.637, 13.236, 9.596], [6.143, 13.462, 7.821]], "Se": [[4.84, 11.727, 9.992], [4.983, 4.977, 6.003], [8.391, 11.236, 14.929], [11.85, 11.952, 1.414], [10.799, 3.839, 14.635], [11.389, 10.163, 13.046], [5.579, 8.06, 2.382], [7.235, 14.728, 9.944], [6.107, 1.087, 13.025], [3.884, 6.396, 8.563], [2.039, 11.46, 7.174], [14.15, 8.646, 14.295], [6.627, 0.591, 6.3], [0.17, 11.018, 14.884], [5.189, 13.346, 0.411], [7.635, 3.039, 1.235], [3.334, 13.972, 3.737], [8.864, 9.455, 3.634], [14.615, 13.374, 2.831], [3.916, 14.778, 7.88], [9.039, 8.453, 9.245], [7.712, 4.941, 12.866], [11.189, 5.947, 11.558], [4.903, 9.681, 14.067], [6.577, 3.296, 9.297], [12.467, 3.563, 4.934], [3.099, 10.413, 1.741], [3.235, 4.279, 11.736], [3.82, 14.072, 11.728], [3.156, 8.346, 5.239], [10.592, 6.462, 2.247], [13.124, 6.382, 14.422], [0.573, 14.35, 6.317]], "Te": [[2.33, 0.897, 14.935], [7.179, 5.563, 0.993], [5.33, 7.813, 10.843], [14.958, 6.146, 6.517], [0.942, 1.388, 9.813], [5.657, 11.587, 4.667], [14.551, 4.144, 13.581], [8.778, 6.4, 5.575], [12.406, 10.206, 3.845], [13.277, 2.062, 10.688], [11.705, 9.016, 6.364], [1.772, 6.722, 1.426], [2.957, 3.304, 6.605], [14.769, 13.172, 11.516], [10.133, 2.011, 11.095], [5.479, 9.749, 8.395], [1.798, 12.145, 13.214], [10.8, 0.483, 2.232], [0.009, 9.408, 4.217], [1.689, 4.044, 0.572], [8.778, 3.573, 5.433], [10.744, 14.304, 13.177], [11.822, 0.408, 7.301], [14.776, 10.152, 6.992], [13.484, 3.743, 2.253], [13.898, 4.417, 8.547], [12.529, 6.534, 5.328], [6.014, 3.69, 4.088], [1.591, 7.707, 13.89], [8.615, 14.718, 0.317], [11.357, 7.486, 9.473], [0.226, 1.79, 7.138], [4.196, 6.255, 13.07], [7.021, 9.098, 12.727], [8.814, 0.376, 4.36], [1.629, 4.235, 4.399], [11.36, 3.735, 7.511], [12.53, 12.999, 6.253], [14.328, 14.811, 0.63], [9.131, 4.582, 10.653], [6.655, 14.7, 2.445], [14.103, 10.646, 10.288], [0.198, 7.197, 10.538], [11.205, 11.654, 9.768], [9.995, 11.91, 6.715], [1.754, 9.473, 10.971], [12.097, 14.408, 10.0], [3.512, 2.965, 2.74], [9.067, 11.973, 4.059], [12.718, 1.018, 4.442], [7.505, 6.717, 7.994], [4.472, 2.605, 14.319], [0.317, 1.341, 12.972]]}}, "structure_relaxed_by_dft": {"cubic_cell_side_angstrom": 15.249, "positions_angstrom": {"Sb": [[5.186, 0.77, 10.532], [0.811, 0.253, 4.03], [2.687, 13.139, 1.497], [5.777, 10.717, 1.412], [10.369, 3.82, 1.978], [2.745, 11.052, 4.769], [10.23, 10.205, 0.661], [12.931, 12.799, 14.611], [10.682, 6.573, 14.671], [8.166, 1.535, 8.148], [9.419, 12.121, 12.689], [3.402, 9.017, 7.912], [8.543, 2.648, 13.951], [6.678, 9.272, 4.782], [1.716, 5.348, 9.46], [13.764, 6.415, 1.998], [3.421, 12.448, 9.864], [6.385, 13.459, 7.571]], "Se": [[5.919, 11.626, 9.774], [5.431, 5.501, 6.254], [8.267, 11.702, 15.223], [11.731, 12.137, 1.59], [10.938, 3.939, 14.517], [11.219, 10.419, 13.422], [6.033, 8.186, 2.517], [7.441, 14.776, 9.806], [6.308, 0.99, 12.937], [3.93, 6.525, 8.753], [1.546, 11.488, 7.218], [14.383, 9.133, 14.841], [6.365, 0.792, 6.392], [0.029, 11.335, 0.138], [5.102, 13.445, 0.496], [7.73, 3.764, 1.172], [3.154, 14.202, 3.849], [8.897, 10.324, 3.516], [14.756, 13.544, 2.908], [3.966, 14.262, 8.032], [9.473, 8.334, 9.165], [7.289, 4.784, 12.758], [11.595, 5.764, 11.55], [4.969, 9.628, 14.383], [6.922, 3.336, 9.409], [12.673, 3.548, 4.55], [3.105, 10.544, 1.827], [2.828, 4.386, 11.621], [4.05, 14.021, 11.837], [3.675, 8.562, 5.367], [10.593, 6.58, 2.04], [13.419, 6.491, 14.668], [0.73, 14.65, 6.482]], "Te": [[2.788, 0.801, 14.974], [7.423, 6.135, 14.947], [5.481, 7.734, 11.06], [14.631, 6.194, 6.478], [0.866, 1.598, 10.248], [5.504, 11.947, 4.762], [14.96, 3.718, 14.191], [8.893, 6.835, 5.18], [13.059, 10.259, 4.161], [13.406, 2.009, 11.077], [11.606, 9.26, 6.327], [1.456, 6.427, 1.603], [2.694, 2.985, 6.977], [14.787, 13.283, 11.659], [10.142, 1.97, 11.451], [6.427, 9.318, 8.415], [1.531, 12.286, 13.502], [10.456, 0.596, 2.097], [0.209, 8.903, 4.441], [2.036, 3.781, 0.725], [8.851, 3.571, 4.895], [10.674, 14.612, 13.504], [12.307, 0.47, 7.504], [0.35, 9.045, 7.337], [13.653, 3.564, 2.059], [13.776, 4.444, 8.608], [11.896, 6.583, 5.63], [6.426, 5.049, 4.026], [1.445, 7.991, 14.035], [8.339, 15.102, 0.315], [11.813, 7.526, 9.675], [0.079, 1.84, 7.3], [3.868, 6.278, 13.022], [7.096, 8.784, 13.237], [8.478, 0.822, 4.255], [2.188, 4.512, 4.718], [11.189, 3.806, 7.897], [13.056, 13.232, 6.475], [14.235, 14.984, 0.819], [9.531, 4.483, 10.407], [6.337, 15.033, 2.38], [13.818, 10.768, 10.731], [0.081, 7.518, 10.289], [11.237, 11.802, 10.119], [10.46, 12.301, 6.967], [1.477, 9.547, 11.621], [12.328, 14.603, 10.246], [4.124, 3.342, 3.148], [9.145, 12.633, 4.498], [12.702, 0.967, 4.513], [7.798, 6.631, 7.737], [4.636, 2.63, 14.08], [0.519, 1.161, 13.222]]}}, "run_times": ["melt and quench on a learned NEP in LAMMPS, and an anneal on PET-MAD-S 1.6, 6 runs (96 to 104 atoms): 955 to 1,122 s each on 4 vCPUs (AMD EPYC).", "r²SCAN+rVV10 relaxation in VASP, 6 runs (96 to 104 atoms): 916 to 2,878 s each on 16 vCPUs (AMD EPYC, Intel Xeon).", "r²SCAN response to a field in VASP, with no result, 3 runs: 74 to 167 s each on 16 vCPUs (Intel Xeon).", "r²SCAN+rVV10 elastic constants in VASP, 6 runs (96 to 104 atoms): 1,002 to 1,657 s each on 16 vCPUs (AMD EPYC, Intel Xeon).", "HSE06 levels in VASP, 4 runs (96 to 104 atoms): 201 to 345 s each on 16 vCPUs (AMD EPYC, Intel Xeon).", "r²SCAN optical spectrum in VASP, 4 runs (96 to 104 atoms): 455 to 962 s each on 16 vCPUs (AMD EPYC, Intel Xeon).", "r²SCAN response to a field in VASP (104 atoms): 8,421 s on 16 vCPUs (AMD EPYC).", "r²SCAN+rVV10 force constants in VASP (104 atoms): 848 s on 16 vCPUs (AMD EPYC)."]}